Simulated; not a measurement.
{"formula": "BaLa2BeO5", "space_group": "P2_1/c", "property": "elastic stiffness", "method": {"name": "r²SCAN, from the stresses under strains of about 1% with the atoms relaxed, at 0 K", "program": "dft", "known_error": "In our tests of r²SCAN on semiconductors and insulators without moments, the bulk modulus was typically 6% from the measured one (167 crystals), and the shear modulus 4%, mostly too high (57)."}, "notes": ["The constants are the independent ones, in Voigt's notation, with x along a and y in the plane of a and b.", "The first three moduli are a polycrystal's, as Hill's means of Reuss's and Voigt's bounds, and they give the sound speeds and the Debye temperature. The hydrostatic bulk modulus is a single crystal's, in the limit of zero pressure. The minimum conductivity is Cahill's estimate of what vibrations alone would carry in the same solid fully disordered, at high temperature, and isn't the crystal's.", "An elastically stable crystal can still have unstable vibrations.", "The remaining notes are on the crystal's structure and ground state.", "The gap in r²SCAN is typically 20 to 30% too narrow, by our tests."], "values": {"bulk_modulus_GPa": 121, "shear_modulus_GPa": 58.7, "young_modulus_GPa": 152, "poisson_ratio": 0.29, "elastically_stable": true, "elastic_constants_GPa": {"C11": 241, "C12": 98.7, "C13": 96.8, "C22": 174, "C23": 61.8, "C33": 191, "C44": 47.2, "C55": 64.1, "C66": 70.9, "C15": -1.2, "C25": 3.6, "C35": 3.8, "C46": 3.6}, "density_g_per_cm3": 6.6, "hydrostatic_bulk_modulus_GPa": 118, "bulk_modulus_bounds_GPa": [118, 125], "shear_modulus_bounds_GPa": [57.7, 59.7], "universal_anisotropy_index": 0.22, "bulk_over_shear_modulus": 2.07, "young_moduli_along_x_y_z_GPa": [162, 130, 149], "linear_compressibilities_along_x_y_z_per_TPa": [1.21, 3.87, 3.37], "longitudinal_sound_speed_km_per_s": 5.5, "transverse_sound_speed_km_per_s": 2.98, "mean_sound_speed_km_per_s": 3.33, "debye_temperature_K": 410, "minimum_lattice_thermal_conductivity_W_per_m_K": 1.1}, "structure": {"cell": {"a": 7.508, "b": 6.819, "c": 9.905, "beta": 90.69}, "sites": [["Ba", "4e", 0.0196, 0.0825, 0.3276], ["La", "4e", 0.2539, 0.5915, 0.4774], ["La", "4e", 0.4764, 0.083, 0.3246], ["Be", "4e", 0.259, 0.1922, 0.5969], ["O", "4e", 0.0702, 0.1938, 0.0629], ["O", "4e", 0.2747, 0.5159, 0.011], ["O", "4e", 0.275, 0.1315, 0.766], ["O", "4e", 0.2819, 0.6656, 0.7166], ["O", "4e", 0.4388, 0.1825, 0.0645]], "relaxed_in": "r²SCAN", "starting_structure": "a measured one from the Crystallography Open Database"}, "ground_state": {"method": "r²SCAN", "program": "dft", "energy_above_hull_meV_per_atom": 0, "magnetic_order": "none"}, "run_times": {"this_property": ["r²SCAN relaxation in a fixed cell for the elastic constants, 3 runs (36 atoms, 36 k-points): from 21 s (4 steps) to 29 s (6 steps) on 16 vCPUs (AMD EPYC), summing to 73 s.", "r²SCAN relaxation in a fixed cell for the elastic constants, 3 runs (36 atoms, 36 k-points): from 40 s (3 steps) to 5.1 min (6 steps) on 4 vCPUs, summing to 6.6 min.", "r²SCAN relaxation in a fixed cell for the elastic constants, 3 runs (36 atoms, 36 k-points): from 4 s (4 steps) to 5 s (5 steps) on one H100 GPU, summing to 13 s.", "Together these used 46 vCPU-minutes and 13 s of an H100."]}}